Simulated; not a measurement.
{"formula": "BiCuNiS3", "space_group": "P2_12_12_1", "property": "phonon spectrum", "method": {"name": "harmonic phonons by finite displacements in r²SCAN", "program": "The DFT code for the forces and phonopy 4.13 for the interpolation, with our own scripts for the force constants and sums", "known_error": "In our tests of r²SCAN on insulators without moments, the highest optical frequency at Γ, without any longitudinal shift, was typically 1.3% from the measured one (91 crystals) and the entropy at 298 K 1.2% (62), with nine in ten within about 6 and 4%, but one soft polar mode was 30% too low."}, "notes": ["The force constants are from frozen waves at 8 distinct wavevectors, on a superlattice that is at least 9 Å across.", "The LO–TO splitting is from Born charges and ε∞ found by perturbation theory with r²SCAN.", "On a superlattice under 10 Å across the displacements may be off by 5% or more, since it has few of the long waves on which they rest.", "The sums over the modes are given whether or not the crystal survives to each temperature, and leave out anharmonicity and thermal expansion.", "An instability between the calculated wavevectors could be missed, as could a weak one to a uniform strain.", "The Debye temperature is that of a Debye spectrum with the same mean frequency, and can lie far from the usual one, which rests on the sound waves.", "The dispersion's lines are in the reciprocal axes of the conventional cell, and run from Γ up to the wave that doubles the primitive cell. A point with * is interpolated, which is least sure for the lowest branches, and can make a real mode imaginary. At ζ = 0 the longitudinal modes have their shift for that direction. On a superlattice under 10 Å across, a low mode with * can be off by half or more, as one was in our test of HfVGe.", "Wavevectors q are in the reciprocal axes of the conventional cell.", "The vibrations are calculated without spin–orbit coupling, which can shift them with such heavy atoms.", "The remaining notes are on the crystal's structure and ground state.", "r²SCAN puts Cu's and Ag's filled d levels too high, so such a compound's gap is typically 0.6 to 1.1 eV too narrow, and can close."], "caution": "The crystal's structure or ground state is in some doubt; see the notes after the results.", "structure": {"cell": {"a": 4.906, "b": 7.554, "c": 12.365}, "sites": [["Bi", "4a", 0.0765, 0.1217, 0.1333], ["Cu", "4a", 0.0185, 0.1205, 0.4371], ["Ni", "4a", 0.0046, 0.6302, 0.7494], ["S", "4a", 0.2147, 0.3791, 0.7035], ["S", "4a", 0.222, 0.6348, 0.9069], ["S", "4a", 0.2236, 0.1242, 0.9067]], "relaxed_in": "r²SCAN", "starting_structure": "a calculated one from the Open Quantum Materials Database"}, "values": {"has_imaginary_modes": false, "highest_frequency_cm-1": 355, "optical_frequencies_at_gamma_cm-1": [33, 47, 50, 55, 56, 58, 71, 73, 74, 75, 78, 79, 85, 86, 88, 90, 103, 107, 114, 116, 118, 120, 122, 142, 142, 149, 154, 156, 169, 180, 183, 212, 212, 223, 226, 230, 236, 260, 262, 263, 269, 271, 272, 281, 283, 289, 289, 291, 292, 296, 298, 298, 306, 314, 317, 319, 323, 325, 326, 329, 332, 342, 344, 344, 346, 347, 347, 353, 354], "frequencies_at_zone_boundary_cm-1": {"q = (0, 0, 1/2)": [22, 22, 30, 30, 46, 46, 56, 56, 67, 67, 72, 72, 78, 78, 81, 81, 89, 89, 97, 97, 107, 107, 114, 114, 124, 124, 146, 146, 152, 152, 167, 167, 182, 182, 212, 212, 226, 226, 231, 231, 262, 262, 265, 265, 272, 272, 280, 280, 286, 286, 291, 291, 296, 296, 308, 308, 317, 317, 320, 320, 325, 325, 337, 337, 340, 340, 346, 346, 346, 346, 353, 353], "q = (0, 1/2, 0)": [36, 36, 43, 43, 51, 51, 60, 60, 68, 68, 75, 75, 79, 79, 84, 84, 90, 90, 99, 99, 106, 106, 122, 122, 130, 130, 139, 139, 157, 157, 166, 166, 174, 174, 177, 177, 226, 226, 236, 236, 263, 263, 270, 270, 275, 275, 282, 282, 290, 290, 298, 298, 307, 307, 309, 309, 315, 315, 316, 316, 329, 329, 330, 330, 337, 337, 340, 340, 345, 345, 353, 353], "q = (0, 1/2, 1/2)": [39, 39, 45, 45, 54, 54, 55, 55, 68, 68, 76, 76, 80, 80, 84, 84, 92, 92, 93, 93, 112, 112, 118, 118, 133, 133, 137, 137, 158, 158, 166, 166, 173, 173, 178, 178, 228, 228, 232, 232, 264, 264, 267, 267, 276, 276, 280, 280, 293, 293, 294, 294, 308, 308, 310, 310, 315, 315, 319, 319, 329, 329, 334, 334, 336, 336, 340, 340, 344, 344, 352, 352], "q = (1/2, 0, 0)": [42, 42, 50, 50, 50, 50, 55, 55, 59, 59, 74, 74, 77, 77, 86, 86, 91, 91, 98, 98, 114, 114, 116, 116, 120, 120, 133, 133, 151, 151, 163, 163, 177, 177, 206, 206, 227, 227, 232, 232, 256, 256, 265, 265, 267, 267, 277, 277, 285, 285, 295, 295, 296, 296, 303, 303, 307, 307, 323, 323, 330, 330, 333, 333, 342, 342, 350, 350, 352, 352, 355, 355], "q = (1/2, 0, 1/2)": [42, 42, 48, 48, 55, 55, 55, 55, 58, 58, 74, 74, 77, 77, 88, 88, 89, 89, 100, 100, 113, 113, 114, 114, 120, 120, 138, 138, 152, 152, 166, 166, 176, 176, 206, 206, 227, 227, 230, 230, 257, 257, 264, 264, 268, 268, 275, 275, 283, 283, 293, 293, 298, 298, 306, 306, 307, 307, 322, 322, 333, 333, 336, 336, 340, 340, 349, 349, 354, 354, 354, 354], "q = (1/2, 1/2, 0)": [48, 48, 50, 50, 55, 55, 57, 57, 66, 66, 74, 74, 84, 84, 86, 86, 92, 92, 93, 93, 112, 112, 114, 114, 133, 133, 140, 140, 159, 159, 162, 162, 177, 177, 178, 178, 224, 224, 229, 229, 261, 261, 267, 267, 275, 275, 277, 277, 287, 287, 295, 295, 305, 305, 306, 306, 316, 316, 317, 317, 330, 330, 331, 331, 340, 340, 341, 341, 347, 347, 353, 353], "q = (1/2, 1/2, 1/2)": [49, 49, 49, 49, 55, 55, 55, 55, 72, 72, 72, 72, 85, 85, 85, 85, 91, 91, 91, 91, 111, 111, 111, 111, 139, 139, 139, 139, 162, 162, 162, 162, 177, 177, 177, 177, 225, 225, 225, 225, 264, 264, 264, 264, 276, 276, 276, 276, 290, 290, 290, 290, 307, 307, 307, 307, 317, 317, 317, 317, 330, 330, 330, 330, 341, 341, 341, 341, 350, 350, 350, 350]}, "dispersion_cm-1": {"(ζ, 0, 0)": {"ζ = 0": [0, 0, 0, 33, 47, 50, 55, 56, 58, 71, 74, 75, 75, 79, 81, 85, 88, 90, 91, 103, 107, 114, 116, 118, 120, 122, 142, 144, 149, 154, 166, 169, 180, 183, 212, 212, 223, 227, 230, 236, 260, 262, 263, 269, 271, 273, 283, 283, 289, 289, 292, 292, 296, 298, 299, 306, 314, 317, 320, 323, 326, 329, 330, 332, 342, 344, 345, 346, 347, 347, 353, 354], "ζ = 1/4*": [31, 35, 43, 44, 46, 52, 53, 56, 60, 62, 75, 76, 77, 78, 80, 80, 90, 92, 96, 101, 109, 110, 114, 119, 120, 123, 139, 142, 148, 149, 165, 167, 177, 180, 208, 209, 226, 227, 230, 236, 259, 261, 261, 267, 271, 273, 279, 280, 283, 283, 288, 296, 298, 301, 301, 306, 308, 313, 324, 325, 326, 329, 333, 333, 341, 343, 345, 348, 349, 351, 353, 355], "ζ = 1/2": [42, 42, 50, 50, 50, 50, 55, 55, 59, 59, 74, 74, 77, 77, 86, 86, 91, 91, 98, 98, 114, 114, 116, 116, 120, 120, 133, 133, 151, 151, 163, 163, 177, 177, 206, 206, 227, 227, 232, 232, 256, 256, 265, 265, 267, 267, 277, 277, 285, 285, 295, 295, 296, 296, 303, 303, 307, 307, 323, 323, 330, 330, 333, 333, 342, 342, 350, 350, 352, 352, 355, 355]}, "(0, ζ, 0)": {"ζ = 0": [0, 0, 0, 33, 48, 50, 55, 56, 58, 71, 73, 75, 78, 78, 79, 85, 86, 90, 91, 104, 107, 114, 118, 119, 121, 122, 142, 142, 149, 155, 156, 169, 180, 184, 212, 212, 223, 226, 230, 236, 260, 262, 263, 270, 271, 272, 281, 283, 289, 289, 291, 292, 298, 298, 298, 306, 314, 317, 319, 323, 325, 326, 329, 332, 342, 344, 345, 346, 347, 347, 353, 354], "ζ = 1/4*": [20, 25, 38, 40, 48, 50, 57, 57, 66, 69, 72, 73, 75, 79, 83, 88, 89, 91, 91, 101, 109, 114, 114, 121, 123, 129, 139, 142, 151, 157, 158, 169, 177, 180, 194, 197, 224, 227, 233, 236, 261, 263, 265, 271, 271, 276, 281, 285, 289, 290, 295, 296, 300, 300, 303, 307, 314, 317, 319, 322, 326, 328, 328, 331, 339, 342, 344, 344, 345, 345, 353, 353], "ζ = 1/2": [36, 36, 43, 43, 51, 51, 60, 60, 68, 68, 75, 75, 79, 79, 84, 84, 90, 90, 99, 99, 106, 106, 122, 122, 130, 130, 139, 139, 157, 157, 166, 166, 174, 174, 177, 177, 226, 226, 236, 236, 263, 263, 270, 270, 275, 275, 282, 282, 290, 290, 298, 298, 307, 307, 309, 309, 315, 315, 316, 316, 329, 329, 330, 330, 337, 337, 340, 340, 345, 345, 353, 353]}, "(0, 0, ζ)": {"ζ = 0": [0, 0, 0, 33, 47, 51, 55, 56, 58, 71, 73, 74, 78, 79, 80, 86, 86, 88, 90, 103, 107, 114, 116, 120, 122, 122, 142, 146, 149, 154, 156, 172, 180, 183, 212, 212, 223, 226, 232, 236, 260, 262, 264, 269, 271, 272, 281, 283, 289, 289, 291, 292, 296, 298, 298, 307, 314, 317, 319, 325, 325, 326, 329, 332, 342, 345, 346, 346, 347, 347, 353, 354], "ζ = 1/4*": [12, 16, 25, 30, 46, 48, 55, 57, 60, 72, 73, 74, 76, 78, 81, 84, 87, 89, 91, 103, 108, 111, 113, 116, 123, 123, 144, 146, 150, 153, 161, 170, 181, 183, 212, 212, 224, 227, 230, 235, 261, 263, 264, 267, 271, 273, 280, 283, 287, 287, 291, 292, 296, 296, 304, 308, 315, 317, 320, 323, 325, 325, 333, 335, 340, 344, 345, 346, 347, 347, 353, 354], "ζ = 1/2": [22, 22, 30, 30, 46, 46, 56, 56, 67, 67, 72, 72, 78, 78, 81, 81, 89, 89, 97, 97, 107, 107, 114, 114, 124, 124, 146, 146, 152, 152, 167, 167, 182, 182, 212, 212, 226, 226, 231, 231, 262, 262, 265, 265, 272, 272, 280, 280, 286, 286, 291, 291, 296, 296, 308, 308, 317, 317, 320, 320, 325, 325, 337, 337, 340, 340, 346, 346, 346, 346, 353, 353]}}, "density_of_states": {"bin_width_cm-1": 20, "percent_of_modes": [0, 2, 9, 8, 8, 6, 4, 5, 6, 2, 1, 6, 1, 9, 8, 8, 9, 9]}, "mean_frequency_cm-1": 202, "mean_frequency_by_element_cm-1": {"Bi": 75, "Cu": 127, "Ni": 199, "S": 270}, "debye_temperature_of_the_mean_frequency_K": 387, "widest_gap_cm-1": 20, "branch_groups": [{"branches": 36, "range_cm-1": [0, 212], "kinetic_energy_percent": {"Bi": 32, "Cu": 29, "Ni": 23, "S": 16}}, {"branches": 4, "range_cm-1": [223, 236], "kinetic_energy_percent": {"S": 77, "Cu": 13}}, {"branches": 32, "range_cm-1": [256, 355], "kinetic_energy_percent": {"S": 85, "Ni": 11}}], "zero_point_energy_meV_per_atom": 37.5, "vibrational_free_energy_meV_per_atom": {"50 K": 37, "100 K": 33, "200 K": 15, "298 K": -13, "600 K": -141, "1000 K": -369}, "vibrational_entropy_J_per_K_mol_atoms": {"50 K": 4.3, "100 K": 11.2, "200 K": 23.1, "298 K": 31.7, "600 K": 48.3, "1000 K": 60.8}, "isochoric_heat_capacity_J_per_K_mol_atoms": {"50 K": 6.9, "100 K": 13.5, "200 K": 20.4, "298 K": 22.7, "600 K": 24.3, "1000 K": 24.7}, "isochoric_specific_heat_at_298_K_J_per_g_K": 0.318, "mean_on_site_force_constant_N_per_m": {"Bi": 101, "Cu": 76, "Ni": 167, "S": 149}, "rms_displacement_along_one_axis_at_298_K_Å": {"Bi": 0.11, "Cu": 0.118, "Ni": 0.094, "S": 0.098}, "rms_displacement_along_one_axis_at_0_K_Å": {"Bi": 0.037, "Cu": 0.051, "Ni": 0.044, "S": 0.05}, "rms_displacement_by_axis_at_298_K_Å": {"Bi": {"a": 0.102, "b": 0.115, "c": 0.113}, "Cu": {"a": 0.123, "b": 0.119, "c": 0.113}, "Ni": {"a": 0.097, "b": 0.091, "c": 0.092}, "S": {"a": 0.103, "b": 0.097, "c": 0.094}}}, "ground_state": {"method": "r²SCAN", "program": "dft", "energy_above_hull_meV_per_atom": 0, "magnetic_order": "none"}, "notes_on_the_results": {"notes": ["The optical frequencies at Γ are without the shift of the longitudinal modes, which takes none above the highest.", "The zone's boundary is listed only where a wave doubles the cell. The softest mode there has 55% of its kinetic energy on Bi, 20% on S, 14% on Cu and 11% on Ni, and moves the atoms mostly along b.", "The remaining notes are on the crystal's structure and ground state.", "The ground state's band edges weren't searched for again with spin–orbit coupling, so its gap with that may be too wide."]}, "run_times": {"this_property": ["r²SCAN single point, 165 runs: from 39 s (24 atoms, 192 k-points) to 8.6 min (48 atoms, 96 k-points) on 16 vCPUs, summing to 12 h.", "r²SCAN DFPT permittivity and Born charges with their ground state (24 atoms, 96 k-points, 200-point k-mesh for the density and further k-points of its own for the field's response): 9.4 min on 16 vCPUs (Intel Xeon).", "phonopy, phonon spectrum and thermal properties from given force constants (24 atoms): 4 s on 4 vCPUs (AMD EPYC).", "phonopy, phonon density of states from given force constants (24 atoms): 2 s on 4 vCPUs (AMD EPYC).", "phonopy, phonon dispersion from given force constants (24 atoms): 2 s on 4 vCPUs (AMD EPYC).", "Together these used 194 vCPU-hours."]}}